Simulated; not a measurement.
{"formula": "KNa2Sn2Cl7", "space_group": "Imm2", "property": "orbital make-up of the electronic states", "method": {"name": "r²SCAN+rVV10, with Löwdin's projections of the states", "program": "our DFT code", "known_error": "In our tests on 61 crystals, our DFT code and VASP agreed within 0.05 eV on a centre and 1 point on a share nine times in ten, but another choice of orbitals often changes a share by 10 to 60% of itself, and typically moves a centre by 0.1 eV, or by 0.3 for an early metal's d and 0.7 for a metal's p."}, "notes": ["Our DFT code projects the states on free atoms' orbitals, made orthogonal by Löwdin's method, and our own script averages over energy, so counts and shares are approximate.", "A shell's centre is the mean energy of the middle 80% of its filled states, over all its element's atoms, and its marks are the means around their 10% and 90% points. Its count includes its share of the bonds, so a formally empty shell has one too.", "Energies are from the valence-band top, and states are counted down to −17 eV. A shell may have gaps between its marks, so its centre is a mean and needn't be a level. Weight in a distant band can pull a mark far out, and the centre too.", "The shares of the highest filled and the lowest empty state are means over any states that are degenerate with them. Those within 0.3 eV can differ, since a flatter band nearby can outweigh that state.", "The rest of the states lies in shells that aren't named, such as most elements' outer s, or in no orbital, as between the atoms. Most metals' empty p shells aren't projected on, so their neighbours' counts and shares take in part of that weight.", "These states are calculated without spin–orbit coupling, which would split Sn 5p.", "The remaining notes are on the crystal's structure and ground state.", "The gap of a halide in r²SCAN+rVV10 is typically 25 to 35% too narrow, by our tests.", "With spin–orbit coupling a gap in r²SCAN+rVV10 is usually too narrow, so it needn't be nearer the real one than the gap without."], "values": {"filled_shells": {"K 3p": {"electrons_per_atom": 6.0, "centre_eV": -14.12, "lower_mark_eV": -14.2, "upper_mark_eV": -14.1}, "Sn 5s": {"electrons_per_atom": 1.9, "centre_eV": -5.29, "lower_mark_eV": -9.1, "upper_mark_eV": -0.9}, "Sn 5p": {"electrons_per_atom": 1.4, "centre_eV": null, "lower_mark_eV": null, "upper_mark_eV": -2.0}, "Cl 3p": {"electrons_per_atom": 5.6, "centre_eV": -3.41, "lower_mark_eV": -4.9, "upper_mark_eV": -2.4}}, "shares_within_0.3_eV_of_the_valence_band_top_percent": {"Cl 3p": 45, "Sn 5s": 35, "Sn 5p": 17, "the rest": 3}, "shares_within_0.3_eV_of_the_conduction_band_bottom_percent": {"Sn 5p": 82, "Cl 3p": 5, "the rest": 13}, "shares_of_the_highest_filled_state_percent": {"Cl 3p": 45, "Sn 5s": 36, "Sn 5p": 17, "the rest": 2}, "shares_of_the_lowest_empty_state_percent": {"Sn 5p": 84, "Cl 3p": 2, "the rest": 13}}, "structure": {"cell": {"a": 5.569, "b": 22.147, "c": 5.706}, "sites": [["K", "2a", 0, 0, 0], ["Na", "4d", 0, 0.2511, 0.3326], ["Sn", "4d", 0, 0.3765, 0.8496], ["Cl", "2b", 0, 0.5, 0.8027], ["Cl", "4d", 0, 0.1219, 0.3254], ["Cl", "4d", 0, 0.2491, 0.8288], ["Cl", "4d", 0, 0.3777, 0.399]], "relaxed_in": "r²SCAN+rVV10", "starting_structure": "a calculated one from the Alexandria database"}, "ground_state": {"method": "r²SCAN+rVV10", "program": "our DFT code", "energy_above_hull_meV_per_atom": 70, "magnetic_order": "none"}, "notes_on_the_results": {"notes": ["Part of Sn 5p lies far down, among the s bands, which pull its lower mark down to −15.7 eV, and can pull its centre too, which comes out at −5.95 eV, so neither is given as a value.", "The highest energy at which K 3p holds most of the states is −14.07 eV, and the next band begins 5.85 eV above that."]}, "run_times": {"this_property": ["Our DFT code, r²SCAN+rVV10 single point with density of states (12 atoms, 5×5×5 k-mesh, 10×10×10 k-mesh for the density of states): 37 s on 16 vCPUs (AMD EPYC)."]}}